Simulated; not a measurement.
{"formula": "Fe4Pt", "space_group": "I4/m", "property": "relaxed structure and formation energy", "method": {"name": "r²SCAN", "program": "dft", "known_error": "On magnetic metals in our tests, it missed measured formation enthalpies by 0.08 eV per atom and volumes by 2% on average. Its competing phases and elements may have used one too. Put on one zero, their energies agreed within 0.13 meV per atom in nine of ten, but about one magnetic run in fifty ended in another state."}, "notes": ["A learned potential took the relaxation's first steps, and DFT finished it. No distortion of lower symmetry was looked for, except any that an order of spins or orbitals brings, so the crystal may be unstable against one.", "The values with spin–orbit coupling rest on a further run, with no atom moved and the spins started along c. All the others leave it out.", "The hull is built from a list of measured and predicted phases of these elements, in the same method. Most of those were relaxed by a learned potential and then loosely by DFT, which in a few left the potential's cell as it was.", "In our tests the cohesive energies of 22 transition metals missed by 0.4 eV per atom on average, and a compound carries its elements' errors in proportion.", "The states at the Fermi level are averaged over about 0.1 eV.", "The formation energy is relative to ferromagnetic bcc Fe and fcc Pt.", "Our list of phases has no other structure of this formula, so none was compared.", "r²SCAN puts the magnetic metals Cr, Fe and Co too low in energy beside many of their compounds, so one that has been made can seem unstable, most of all where that element is among its competing phases. In our tests, the formation energies of CoSb, Co₂P, Zr₂Co, HfCo₂, FeGe, FeSi and Cr₃Si lay about 0.1 to 0.2 eV per atom above measured ones, but those of Pt's alloys with Cr or Fe (CrPt₃, FePt, FePt₃ and Fe₃Pt) lay about as far below.", "r²SCAN can give a metal moments that are too large, or that the real one lacks, and can choose the wrong order."], "values": {"formation_energy_eV_per_atom": -0.174, "energy_above_hull_meV_per_atom": 5, "cohesive_energy_eV_per_atom": 5.04, "band_gap_eV": 0.0, "states_at_fermi_level_per_eV_per_atom": 0.53, "unenhanced_sommerfeld_coefficient_mJ_per_K2_per_mol_of_atoms": 1.25, "density_g_per_cm3": 11.01, "volume_Å3_per_atom": 12.62, "magnetic_order": "ferromagnetic", "kind_of_order_is_decided_in_this_method": true, "net_moment_μB_per_formula_unit": 11.9, "formation_energy_with_spin_orbit_eV_per_atom": -0.171, "band_gap_with_spin_orbit_eV": 0.0, "states_at_fermi_level_with_spin_orbit_per_eV_per_atom": 0.52, "dimensions_of_bonding": 3, "is_polar": false, "nearest_neighbours_Å": {"Fe–Fe": 2.49, "Fe–Pt": 2.6}, "neighbours": {"Fe": "9 Fe (6 at 2.49 to 2.52 and 3 at 2.87 to 2.90 Å) and 3 Pt (2 at 2.60 and 1 at 2.89 Å)", "Pt": "12 Fe (8 at 2.60 and 4 at 2.89 Å) and 2 Pt at 2.90 Å"}, "lowest_mixture_of_other_formulas": [{"formula": "Fe5Pt", "space_group": "Cmmm", "share_of_atoms": 0.6, "formation_energy_eV_per_atom": -0.16, "structure_is_from": "Alexandria"}, {"formula": "Fe3Pt", "space_group": "Pm-3n", "share_of_atoms": 0.4, "formation_energy_eV_per_atom": -0.207, "structure_is_from": "Alexandria"}], "energy_above_that_mixture_meV_per_atom": 5}, "structure": {"cell": {"a": 6.597, "c": 2.901}, "sites": [["Fe", "8h", 0.1899, 0.3944, 0], ["Pt", "2a", 0, 0, 0]], "relaxed_in": "r²SCAN", "before_relaxation": {"source": "a calculated one from the Alexandria database", "space_group": "I4/m", "cell": {"a": 6.6, "c": 2.926}, "sites": [["Fe", "8h", 0.1883, 0.3933, 0], ["Pt", "2a", 0, 0, 0]]}}, "notes_on_the_results": {"notes": ["The Fe₃Pt in the mixture lies 52 meV per atom below a measured form, which is in space group Pm-3m (COD 1523353).", "The relaxed crystal is itself among the listed phases, one from Alexandria."]}, "run_times": {"relaxation_and_ground_state": ["The learned potential PET-OMat, first guess at the structure, which DFT may not use (5 atoms): 8 s on 4 vCPUs (Intel Xeon).", "r²SCAN single point, 9 runs: from 6 s (5 atoms, 160 k-points, spin-polarised) to 22 s (5 atoms, 1,536 k-points, spin-polarised) on 4 vCPUs (AMD EPYC), summing to 1.9 min.", "r²SCAN single point, 6 runs (spin-polarised): from 10 s (10 atoms, 324 k-points, light settings) to 37 s (20 atoms, 384 k-points, light settings) on 16 vCPUs (AMD EPYC), summing to 1.8 min.", "r²SCAN relaxation, 4 runs (spin-polarised): from 8 s (5 atoms, 648 k-points, 6 steps) to 30 s (5 atoms, 648 k-points, 13 steps) on 16 vCPUs (AMD EPYC), summing to 75 s.", "r²SCAN single point (5 atoms, 648 k-points, spin-polarised, light settings): 14 s on 4 vCPUs (AMD EPYC).", "r²SCAN single point with band energies (5 atoms, 1,536 k-points, bands at 550 k-points, spin-polarised): 12 s on 16 vCPUs (AMD EPYC).", "r²SCAN single point with density of states (5 atoms, 375 k-points, 3,000-point k-mesh for the density of states, spin-polarised): 9 s on 16 vCPUs (AMD EPYC).", "r²SCAN+SOC single point with density of states (5 atoms, 375 k-points, 3,000-point k-mesh for the density of states): 44 s on 16 vCPUs (AMD EPYC).", "Together these used 76 vCPU-minutes."]}}